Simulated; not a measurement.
{"formula": "Cs2Na2ZrTe4", "space_group": "C222", "property": "band gap", "method": {"name": "HSE06, without phonons or spin–orbit coupling, but for the values that name the coupling", "program": "dft", "known_error": "In our tests on 150 semiconductors to which it gave 1 to 4 eV, HSE06 missed the measured gap by 0.3 eV on average, and was up to about 1 eV too narrow in ionic ones."}, "notes": ["The change that spin–orbit coupling makes to the gap is from HSE06 made self-consistent with it.", "Coordinates of k are in the reciprocal axes of the conventional cell."], "values": {"band_gap_eV": 2.51, "gap_type": "direct", "valence_top_at": "zone-boundary point k = (0, 0, 0.5)", "conduction_bottom_at": "zone-boundary point k = (0, 0, 0.5)", "least_direct_gap_eV": 2.51, "band_gap_with_spin_orbit_eV": 2.47, "least_direct_gap_with_spin_orbit_eV": 2.47}, "structure": {"cell": {"a": 7.18, "b": 15.061, "c": 7.098}, "sites": [["Cs", "4k", 0.25, 0.25, 0.2661], ["Na", "2a", 0, 0, 0], ["Na", "2c", 0.5, 0, 0.5], ["Zr", "2b", 0, 0.5, 0], ["Te", "8l", 0.2187, 0.3901, 0.7816]], "relaxed_in": "r²SCAN+rVV10", "starting_structure": "a calculated one, made by putting other elements into a structure from the Materials Project or the Crystallography Open Database and relaxing it with the learned potential PET-OMat"}, "ground_state": {"method": "r²SCAN+rVV10", "program": "dft", "energy_above_hull_meV_per_atom": 32, "band_gap_eV": 2.06, "band_gap_with_spin_orbit_eV": 2.02, "magnetic_order": "none"}, "run_times": {"this_property": ["HSE06 single point with band energies, 2 runs (9 atoms): 10 s (3×3×3 k-mesh, bands at 1 k-point) and 22 s (36 k-points, bands at 5 k-points) on 16 vCPUs.", "HSE06+SOC single point with band energies (9 atoms, 3×3×3 k-mesh, bands at 1 k-point): 93 s on 32 vCPUs (Intel Xeon).", "Together these used 58 vCPU-minutes."]}}